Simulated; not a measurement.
{"fragment": "OH", "formula": "HO", "covered_by": "O*, 18 in the cell, or 11.8 a nm²", "face": "TaSi₂(10-12)", "about": "Part of a network of reactions for the thermal atomic layer deposition of TaSi2 on itself. The slab was cut from the crystal at rev-vdW-DF2's lattice (a = 4.800, c = 6.586 Å), and is 7.6 Å thick, with its lowest 52% of atoms held and Si outermost. In rev-vdW-DF2 it had the lowest surface energy of 24 endings of 6 low-index faces that aren't polar, each in its smallest cell, at chemical potentials midway between those of the film's equilibria with its two neighbouring solids. In rev-vdW-DF2's tests of this slab with Cl, CO and an adatom, a finer k-mesh than the energies' moved an energy of adsorption by up to 0.009 eV (0.6%), a wider cell (where the site was the same) by 0.01 eV (0.7%), and more held layers by 0.06 eV (3.8%), where the percentages are of those energies' mean size.", "method": "Plane-wave PAW DFT in our DFT code. rev-vdW-DF2 made the structures and vibrations, from starts that learned potentials proposed, and r²SCAN+rVV10, optB88-vdW and RPBE are single points on those structures. optB88-vdW is close kin to rev-vdW-DF2, so their agreement shows little. RPBE has no dispersion, so it binds large fragments too weakly, to the slab and to each other. A star marks what is adsorbed. Energies are electronic, with no zero-point energy unless they say so. PET-MAD ran with D3 dispersion. The slab is Ta27Si60, with its lowest 45 atoms held, in a cell of 1.53 nm² by 25 Å, with a dipole correction. Its k-mesh is 2×2 shifted for structures and 3×3 shifted for energies, which are extrapolated from a Gaussian smearing of 0.2 eV. Each energy had a search for lower electronic states. rev-vdW-DF2's also tested for a magnet, and the other methods have spin only where it found one. In a bond or a structure the slab's atoms are marked (s) and the layer's (l), and z is from the slab's highest atom under the layer alone. Atoms count as bonded within 1.22 times the sum of their covalent radii plus 0.1 Å, and hollows of different stacking aren't told apart. Wavenumbers are with the slab held still, so by the reduced mass the stretch of a bond to one of its atoms is too low, by up to about half where that atom is much the lighter. The layer is held still too, so the stretch of a heavy atom's bond to one of its light atoms can be several times too low. The layer's copies are spectators, and whatever the equation names is added to them. Every structure has that same count, which stay whole on the slab but are arranged anew, and its energy is taken against the layer alone, as its own search arranged it, which needn't be the lowest way. What is added can squeeze the spectators into the rest of a small cell, which can cost more than on a wide face at this coverage. Only a metal atom that is added, bare or in a complex, may bond to spectators, and not if one of its ligands is their like. Any other bond to one counts as another species, and so as another step. Whether such a layer would form, or last at a process's temperature, isn't tested here.", "the_layer_alone_in_rev-vdW-DF2": {"copies_by_their_bonds": {"O to 2 Si": 6, "O to 1 Si and 2 Ta": 6, "O to 2 Si and 1 Ta": 3, "O to 1 Si and 1 Ta": 3}, "copies_under_a_slab_atom": 1, "it_rebuilds_the_face": "It moves atoms of the slab by up to about 1.1 Å."}, "known_errors": ["Against 9 binding energies of H, O and small molecules on Ru, Rh and Ir, derived from measurements, the mean absolute error was 0.33 eV (29% of the mean size) in rev-vdW-DF2, 0.49 (43%) in r²SCAN+rVV10, 0.33 (29%) in optB88-vdW and 0.29 (25%) in RPBE. In rev-vdW-DF2, all of them were too strong. RPBE's error is mostly that of NH₃ and two alkanes, which it binds too weakly or not at all. In rev-vdW-DF2, 7 differences between them of over 0.2 eV (0.61 on average) were 25% off, and 100% had the right sign. So rev-vdW-DF2 missed our pass mark (0.2 eV and 25%, with differences under 50% off and 85% right in sign). Trends between faces are barely tested. No measured case had a halogen, a precursor or a large ligand, or was on Mo or a compound.", "That check is of clean faces. Among spectators only two values were checked, water's binding among O on Ru and CO's barrier to burning among O on Rh (with 0.44 of a layer, against the measured 0.5), and the mean absolute error was 0.18 eV (20% of the mean size) in rev-vdW-DF2, 0.33 (37%) in r²SCAN+rVV10, 0.18 (21%) in optB88-vdW and 0.27 (30%) in RPBE. These are too few for a pass.", "A lower arrangement may exist. A fragment that is no step's reactant has seldom had such a start.", "Of 161 random states and tops on covered faces, a search twice as long from another seed found one lower by over 0.1 eV for 29 (18%), by 1.12 eV at most, and only a higher one for 25. It found one for 1 of the 2 that had none.", "In 14 random cases with no spin in the narrower cells, VASP's r²SCAN+rVV10 gave the saddles' heights over their two ends within 0.008 eV of this program's on average (1.0% of their mean size), and 0.04 eV at worst."], "search": "The learned potential PET-MAD relaxed 118 starts, and then 64 changes to the lowest. Some were set aside, as one of the slab's atoms left its site (1 start); it bonded to a spectator (1 start). Another learned potential relaxed the lowest again. DFT relaxed 4 of the proposed structures.", "reaction": "H2O(g) → OH* + 0.5 H2(g)", "its_energy_eV": {"covered": {"rev-vdW-DF2": -2.23, "r²SCAN+rVV10": -2.34, "optB88-vdW": -2.41, "RPBE": -1.85, "range": "0.56 eV, 25% of their mean size (0.18 eV without RPBE)", "signs": "agree"}, "clean": {"rev-vdW-DF2": -1.11, "r²SCAN+rVV10": -1.26, "optB88-vdW": -1.16, "RPBE": -0.68}}, "rise_from_the_clean_face_eV": {"rev-vdW-DF2": -1.12, "r²SCAN+rVV10": -1.07, "optB88-vdW": -1.25, "RPBE": -1.18, "range": "0.18 eV, 16% of their mean size (0.18 eV without RPBE)", "signs": "agree"}, "in_rev-vdW-DF2": {"bonded": "O to 1 Si", "bonded_on_the_clean_face": "O to 1 Si and 1 Ta", "bonds_to_the_slab_Å": {"O1–Si(s)": [1.62]}, "own_bonds_Å": {"O1–H2": 0.97}, "bader_charge_e": -0.79, "bader_charges_e": {"O1": -1.39, "H2": 0.6}, "work_function_eV": {"the_layer_alone": 5.62, "with_it": 5.54}, "to_the_nearest_spectators_Å": ["O1–O(l) 2.69", "O1–O(l) 2.70", "O1–O(l) 2.71"], "structure_Å": "O1 0.00 0.00 2.22; H2 -0.61 -0.75 2.31; Si(s) 0.04 0.74 0.78; O(l) 1.53 0.98 0.23; O(l) -0.72 -0.21 -0.37; O(l) -0.80 2.17 0.81"}, "notes_on_the_results": {"doubts": ["OH*, with the layer, moves an atom of the slab by about 1.75 Å, so it doesn't simply lie on the face as that was cut."]}, "run_times": ["a search for a fragment's layers with the learned potential PET-MAD (120 atoms): 5,534 s on 16 vCPUs (AMD EPYC).", "anneals by molecular dynamics, and relaxations with a learned potential, and not DFT (105 atoms): 125 s on one shared H100.", "relaxations with a learned potential, and not DFT, 2 runs (105 to 107 atoms): 2 s each on one shared H100.", "rev-vdW-DF2 relaxation of a slab in our DFT code, 9 runs (105 to 107 atoms): 130 to 773 s each on 16 vCPUs (AMD EPYC, Intel Xeon).", "rev-vdW-DF2 single point on a slab in our DFT code, with a search for lower electronic states, 6 runs (105 to 107 atoms): 42 to 695 s each on 16 vCPUs (AMD EPYC, Intel Xeon).", "a search for a fragment's poses with the learned potential PET-MAD (89 atoms): 99 s on 16 vCPUs (AMD EPYC).", "a search for a fragment's poses among spectators with the learned potential PET-MAD (107 atoms): 969 s on 16 vCPUs (AMD EPYC).", "r²SCAN+rVV10 single point on a slab in our DFT code, with a search for lower electronic states, 3 runs (105 to 107 atoms): 162 to 729 s each on 16 vCPUs (AMD EPYC, Intel Xeon).", "optB88-vdW single point on a slab in our DFT code, with a search for lower electronic states, 3 runs (105 to 107 atoms): 76 to 265 s each on 16 vCPUs (AMD EPYC, Intel Xeon).", "RPBE single point on a slab in our DFT code, with a search for lower electronic states, 3 runs (105 to 107 atoms): 65 to 211 s each on 16 vCPUs (AMD EPYC, Intel Xeon).", "rev-vdW-DF2 force constants of an adsorbate by finite differences in our DFT code (107 atoms): 1,009 s on 16 vCPUs (Intel Xeon)."]}